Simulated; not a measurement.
{"material": "amorphous SiO₂/largely crystalline HfO₂ with an oxide layer of 50% B and 50% Ce", "family": "dipole layers between amorphous silica and largely crystalline hafnia", "design": {"dopant": "B", "codopant": "Ce", "share": 50}, "added_cations_1e14_per_cm2": {"B": 3.63, "Ce": 3.63}, "method": "Learned potentials made this structure. NEP89 quenched the two films, and PET-MAD relaxed them, and then, with every mass set to 25 u, melted the middle of the stack at 5000 K, held it at 3200 K for 4.5 ps, cooled it to 1400 K in 9 ps and then to 100 K, and relaxed it. r²SCAN at 500 eV (PAW, Γ point, dipole correction) then relaxed it for up to 12 steps, towards 0.12 eV/Å. Atoms tagged 0 stayed where the potentials put them, and those tagged 2 moved as one body. The undoped stacks' and crystalline oxides' values were calculated beforehand in the DFT code, with the same PAW files. A threshold shift is the vacuum step of a blank, which is the same stack with a layer of HfO₂, less this stack's.", "check_against_measurements": "This method missed its check: for six elements, differences between mean shifts were 0.32 V off, where 0.25 was allowed and predicting no change gives 0.44. That supports a large change's direction, and not its size. The other quantities are unchecked. No measured shift was compared for B. No measured shift was compared for Ce.", "limits": "There is no silicon channel, gate metal or fixed charge, and the layer was put at the interface by hand. The potentials have no explicit long-range electrostatics. PET-MAD's energies favour large dipoles more than r²SCAN's do, so it probably exaggerates differences between layers. The slab's free faces can set its gap. The melt's height is fixed by an assumed volume for each oxide, which the added thickness mostly repeats.", "note": "This is one small glass. Its step scatters from glass to glass by 0.6 to 1.2 V, depending on the layer, so only the mean of many is a prediction. A state's shares are as the DFT code divides it among the atoms, and another division would give other shares.", "zero_of_the_shifts": "The blank only adds HfO₂ to HfO₂, which should shift nothing, yet its vacuum step lies 0.26 ± 0.05 V from that of the stack with no layer, for an unknown cause. So the zero of these shifts is unsure by about that much, and those from the blank were mostly more negative than the measured ones.", "threshold_shift_of_all_cells_V": {"mean": -0.518, "standard_error": 0.064, "cells": 124, "mean_from_the_stack_with_no_layer": -0.257}, "r2SCAN": {"vacuum_step_hafnia_less_silica_eV": -0.138, "slab_gap_eV": 0.399, "highest_filled_state_shares": {"Si": 0.0, "O": 0.96, "Hf": 0.04, "Ce": 0.0, "B": 0.0}, "lowest_empty_state_shares": {"Si": 0.0, "O": 0.04, "Hf": 0.0, "Ce": 0.96, "B": 0.0}, "threshold_shift_V": -1.371, "largest_force_left_eV_per_angstrom": 0.096, "dopants": {"B": {"effective_coordination_number": 2.9, "oxygen_bond_angstrom": 1.375, "share_of_its_oxygens_on_Si": 0.45, "share_of_its_oxygens_on_Hf": 0.55}, "Ce": {"effective_coordination_number": 5.5, "oxygen_bond_angstrom": 2.273, "share_of_its_oxygens_on_Si": 0.33, "share_of_its_oxygens_on_Hf": 0.67}}, "Si_O_Si_bridges": 39, "oxygens_on_one_Si": 18, "O_O_bonds": 0}, "structure_from_the_learned_potentials": {"cell_angstrom": [10.5, 10.5, 29.0], "elements": "Si O O O O O O Si O Si O O Si O Si Si O O O O O O O Si O Si Si Si O Si O O Si O Si O O O Si Si O O O O O O Si Si O O O O O O Si Si O O O O O Si Si O O O O Si O Si O Si O Hf Hf O Hf Hf Hf O O Hf Hf O O Hf Hf O Hf O O O O O O O Hf O Hf Hf O O O Hf O O O O O O Hf O O Hf O O O Hf O O O Hf O O O Hf O Hf O O O O O O O Hf Hf O Hf Hf O O O O O Ce O O O B O O Ce B O O O O O Ce O B O Ce O B", "tags": "0001010101010001011001101010100111000001011010011110001100101100101111101222212122212212112121222111122122112211111112222221122111212121122121111111111111111111111111", "positions_angstrom": [[4.192, 7.309, 6.223], [10.113, 2.678, 6.899], [5.676, 0.878, 5.101], [4.251, 4.671, 12.179], [7.445, 2.252, 6.606], [8.276, 1.472, 13.444], [2.158, 2.069, 6.377], [8.772, 6.275, 13.521], [2.629, 6.923, 5.995], [4.031, 4.312, 16.285], [1.363, 6.406, 8.323], [2.335, 5.217, 10.516], [7.486, 5.762, 8.557], [6.693, 7.176, 8.444], [5.198, 10.013, 5.92], [8.214, 0.343, 9.723], [8.448, 8.192, 6.356], [3.755, 3.188, 10.097], [0.973, 7.264, 10.739], [10.499, 6.681, 5.956], [5.989, 3.708, 5.233], [4.957, 10.41, 14.952], [0.411, 8.417, 13.111], [3.377, 1.341, 7.173], [1.156, 9.766, 10.748], [1.363, 6.176, 6.695], [0.43, 0.623, 11.234], [5.959, 2.256, 5.983], [4.243, 0.142, 11.506], [1.162, 3.162, 7.059], [6.44, 9.789, 6.941], [8.816, 3.747, 12.03], [1.08, 5.936, 9.843], [7.668, 5.109, 10.013], [8.837, 1.728, 7.203], [5.156, 6.067, 5.863], [8.263, 9.516, 8.759], [6.666, 4.734, 7.603], [5.213, 7.354, 9.061], [8.03, 5.847, 17.807], [4.788, 8.552, 5.316], [7.759, 9.445, 15.582], [4.756, 5.9, 9.793], [4.737, 2.256, 7.083], [6.701, 0.356, 10.306], [1.644, 3.34, 8.614], [6.424, 5.077, 6.009], [5.618, 9.872, 11.084], [9.362, 0.42, 10.87], [1.147, 6.438, 15.519], [8.911, 6.409, 11.907], [8.926, 6.031, 7.874], [8.643, 1.626, 8.811], [3.774, 10.405, 6.589], [3.288, 4.215, 13.449], [8.941, 5.026, 11.038], [4.245, 7.67, 7.82], [7.83, 5.786, 5.508], [5.247, 8.556, 10.152], [1.404, 4.589, 6.372], [8.519, 7.73, 14.191], [1.272, 8.471, 11.683], [8.938, 6.659, 6.363], [8.978, 0.225, 6.591], [2.052, 5.255, 13.663], [2.813, 1.052, 8.67], [10.282, 5.027, 10.12], [2.436, 2.341, 9.6], [1.298, 1.87, 10.645], [3.861, 4.767, 10.582], [7.423, 5.416, 13.793], [8.029, 9.513, 7.149], [2.98, 1.256, 15.964], [9.457, 1.577, 23.473], [4.209, 9.41, 22.372], [0.71, 7.971, 23.896], [5.958, 1.575, 23.473], [1.48, 2.44, 17.102], [9.457, 6.826, 23.472], [4.108, 9.644, 20.283], [2.459, 8.294, 22.079], [7.707, 9.413, 22.375], [2.458, 6.823, 23.469], [4.371, 4.436, 20.094], [0.705, 5.531, 23.838], [0.708, 4.16, 22.37], [9.372, 3.94, 19.533], [7.703, 5.533, 23.845], [2.7, 0.723, 19.758], [0.803, 9.973, 20.251], [7.709, 2.725, 23.899], [3.958, 0.236, 18.135], [5.958, 3.046, 22.083], [6.398, 7.522, 15.36], [7.709, 7.974, 23.899], [4.207, 7.972, 23.898], [7.707, 4.163, 22.373], [3.613, 8.372, 17.06], [9.48, 0.013, 19.627], [4.962, 1.121, 16.653], [7.665, 9.799, 20.197], [2.458, 3.043, 22.078], [4.206, 2.722, 23.897], [6.804, 0.231, 13.975], [7.703, 0.284, 23.848], [9.446, 0.324, 21.888], [6.458, 1.552, 18.335], [9.314, 5.892, 18.87], [0.71, 2.722, 23.897], [2.454, 0.319, 21.887], [5.347, 7.481, 17.017], [1.793, 5.956, 18.457], [4.834, 3.179, 17.18], [2.429, 4.681, 19.715], [10.319, 3.556, 17.689], [6.738, 6.698, 18.235], [0.058, 1.812, 15.707], [0.709, 9.41, 22.371], [9.457, 8.298, 22.084], [5.953, 0.323, 21.887], [0.705, 0.281, 23.84], [4.208, 4.161, 22.37], [2.455, 5.569, 21.886], [2.376, 2.74, 18.991], [6.335, 9.505, 17.54], [5.958, 6.823, 23.472], [5.952, 5.572, 21.886], [5.783, 0.067, 19.681], [0.684, 8.538, 17.409], [2.463, 4.0, 16.357], [4.208, 0.28, 23.843], [6.774, 1.631, 15.673], [5.959, 8.296, 22.084], [4.43, 4.179, 14.668], [9.446, 5.573, 21.886], [5.813, 3.304, 19.254], [2.212, 9.68, 16.829], [9.458, 3.047, 22.084], [2.458, 1.574, 23.47], [0.311, 6.658, 17.307], [4.208, 5.53, 23.842], [0.642, 4.125, 20.351], [7.491, 3.839, 20.273], [9.241, 1.889, 19.266], [10.192, 5.482, 13.909], [3.464, 0.671, 13.445], [0.598, 0.83, 12.828], [2.584, 8.735, 12.721], [8.642, 10.294, 17.63], [0.974, 5.758, 14.389], [8.859, 6.433, 16.55], [1.381, 0.603, 18.084], [8.567, 2.247, 16.85], [7.586, 9.736, 17.006], [8.641, 3.457, 15.045], [6.386, 9.5, 12.476], [1.845, 9.524, 14.837], [4.671, 1.771, 20.069], [2.644, 2.746, 13.286], [6.865, 3.428, 13.668], [4.504, 5.719, 16.823], [7.572, 8.101, 15.076], [5.585, 1.75, 13.233], [10.165, 2.61, 13.702], [7.61, 4.224, 17.806], [1.574, 8.844, 13.731]]}, "structure_after_r2SCAN": {"cell_angstrom": [10.5, 10.5, 29.0], "elements": "Si O O O O O O Si O Si O O Si O Si Si O O O O O O O Si O Si Si Si O Si O O Si O Si O O O Si Si O O O O O O Si Si O O O O O O Si Si O O O O O Si Si O O O O Si O Si O Si O Hf Hf O Hf Hf Hf O O Hf Hf O O Hf Hf O Hf O O O O O O O Hf O Hf Hf O O O Hf O O O O O O Hf O O Hf O O O Hf O O O Hf O O O Hf O Hf O O O O O O O Hf Hf O Hf Hf O O O O O Ce O O O B O O Ce B O O O O O Ce O B O Ce O B", "tags": "0001010101010001011001101010100111000001011010011110001100101100101111101222212122212212112121222111122122112211111112222221122111212121122121111111111111111111111111", "positions_angstrom": [[4.192, 7.309, 6.223], [10.113, 2.678, 6.899], [5.676, 0.878, 5.101], [4.302, 4.691, 12.135], [7.445, 2.252, 6.606], [8.401, 1.534, 13.412], [2.158, 2.069, 6.377], [8.859, 6.389, 13.505], [2.629, 6.923, 5.995], [4.163, 4.47, 16.232], [1.363, 6.406, 8.323], [2.345, 5.192, 10.506], [7.486, 5.762, 8.557], [6.693, 7.176, 8.444], [5.198, 10.013, 5.92], [8.26, 0.336, 9.727], [8.448, 8.192, 6.356], [3.786, 3.192, 10.06], [1.053, 7.285, 10.746], [10.499, 6.681, 5.956], [5.989, 3.708, 5.233], [5.115, 10.512, 14.988], [0.62, 8.458, 13.152], [3.377, 1.341, 7.173], [1.277, 9.785, 10.783], [1.363, 6.176, 6.695], [0.5, 0.616, 11.248], [5.959, 2.256, 5.983], [4.297, 0.222, 11.46], [1.162, 3.162, 7.059], [6.44, 9.789, 6.941], [8.828, 3.824, 12.038], [1.107, 5.953, 9.851], [7.672, 5.137, 10.022], [8.837, 1.728, 7.203], [5.156, 6.067, 5.863], [8.263, 9.516, 8.759], [6.666, 4.734, 7.603], [5.213, 7.354, 9.061], [8.193, 6.013, 17.714], [4.788, 8.552, 5.316], [7.964, 9.571, 15.59], [4.758, 5.903, 9.766], [4.737, 2.256, 7.083], [6.759, 0.355, 10.329], [1.644, 3.34, 8.614], [6.424, 5.077, 6.009], [5.651, 9.889, 11.086], [9.445, 0.39, 10.841], [1.283, 6.571, 15.435], [8.927, 6.487, 11.879], [8.926, 6.031, 7.874], [8.643, 1.626, 8.811], [3.774, 10.405, 6.589], [3.373, 4.254, 13.427], [8.952, 5.092, 11.037], [4.245, 7.67, 7.82], [7.83, 5.786, 5.508], [5.268, 8.564, 10.16], [1.404, 4.589, 6.372], [8.626, 7.877, 14.109], [1.424, 8.476, 11.693], [8.938, 6.659, 6.363], [8.978, 0.225, 6.591], [2.127, 5.278, 13.62], [2.813, 1.052, 8.67], [10.294, 5.07, 10.127], [2.453, 2.348, 9.594], [1.33, 1.893, 10.662], [3.879, 4.766, 10.554], [7.528, 5.516, 13.835], [8.029, 9.513, 7.149], [3.15, 1.399, 15.909], [9.526, 1.81, 23.45], [4.279, 9.643, 22.349], [0.78, 8.204, 23.874], [6.028, 1.808, 23.451], [1.634, 2.607, 17.098], [9.526, 7.059, 23.449], [4.176, 9.854, 20.259], [2.528, 8.527, 22.057], [7.776, 9.646, 22.352], [2.528, 7.056, 23.446], [4.46, 4.645, 20.052], [0.774, 5.764, 23.816], [0.778, 4.393, 22.348], [9.461, 4.134, 19.527], [7.772, 5.766, 23.823], [2.794, 0.912, 19.746], [0.879, 10.204, 20.213], [7.779, 2.958, 23.876], [4.105, 0.423, 18.111], [6.028, 3.279, 22.061], [6.538, 7.702, 15.327], [7.779, 8.208, 23.877], [4.277, 8.205, 23.875], [7.776, 4.396, 22.351], [3.763, 8.521, 17.12], [9.537, 0.226, 19.664], [5.123, 1.297, 16.655], [7.736, 9.992, 20.186], [2.528, 3.276, 22.056], [4.276, 2.955, 23.875], [6.944, 0.294, 13.984], [7.773, 0.517, 23.825], [9.516, 0.557, 21.866], [6.565, 1.732, 18.323], [9.476, 6.062, 18.773], [0.78, 2.955, 23.874], [2.523, 0.552, 21.864], [5.498, 7.647, 16.987], [1.926, 6.111, 18.382], [4.968, 3.359, 17.148], [2.515, 4.896, 19.712], [10.45, 3.673, 17.662], [6.898, 6.846, 18.17], [0.227, 1.96, 15.67], [0.778, 9.643, 22.348], [9.526, 8.531, 22.061], [6.023, 0.556, 21.865], [0.774, 0.514, 23.818], [4.278, 4.394, 22.348], [2.524, 5.802, 21.864], [2.474, 2.94, 18.973], [6.491, 9.652, 17.516], [6.028, 7.056, 23.45], [6.022, 5.805, 21.863], [5.862, 0.254, 19.677], [0.85, 8.707, 17.306], [2.594, 4.159, 16.308], [4.278, 0.514, 23.82], [6.93, 1.755, 15.638], [6.029, 8.529, 22.062], [4.541, 4.246, 14.616], [9.515, 5.806, 21.864], [5.878, 3.479, 19.271], [2.405, 9.837, 16.795], [9.527, 3.28, 22.061], [2.528, 1.807, 23.448], [0.472, 6.838, 17.23], [4.277, 5.763, 23.819], [0.726, 4.338, 20.324], [7.57, 4.072, 20.229], [9.316, 2.094, 19.241], [10.292, 5.612, 13.847], [3.64, 0.729, 13.463], [0.668, 0.84, 12.838], [2.79, 8.676, 12.659], [8.774, 10.493, 17.628], [1.076, 5.859, 14.332], [9.002, 6.623, 16.453], [1.558, 0.767, 18.025], [8.72, 2.408, 16.856], [7.741, 9.888, 17.002], [8.802, 3.539, 14.966], [6.371, 9.567, 12.518], [2.16, 9.579, 14.772], [4.749, 1.968, 20.056], [2.738, 2.778, 13.284], [7.008, 3.509, 13.647], [4.656, 5.896, 16.689], [7.736, 8.236, 15.065], [5.705, 1.803, 13.235], [10.312, 2.662, 13.675], [7.808, 4.383, 17.72], [1.832, 8.848, 13.711]]}, "run_times": ["melt and quench of 2 cells with the learned potential PET-MAD, 64 runs (166 atoms): 3,548 to 6,232 s each on 4 vCPUs (AMD EPYC, Intel Xeon).", "r²SCAN relaxation, 127 runs (166 atoms): 503 to 9,206 s each on 16 vCPUs (AMD EPYC, Intel Xeon).", "HSE06 single point, 4 runs (166 atoms): 653 to 1,732 s each on 16 vCPUs (AMD EPYC, Intel Xeon)."]}